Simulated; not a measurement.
{"formula": "Hf3SiO8", "space_group": "P-43m", "property": "band gap under pressure", "method": {"name": "r²SCAN, from cells of slightly less and more volume with the shape and atoms relaxed, at 0 K", "program": "dft", "known_error": "In our tests of r²SCAN on nine mostly stiff crystals without moments, the gap's dE/d ln V was on average 1.0 eV from the measured one and its dE/dP 7 meV per GPa, though a soft crystal's error per GPa can be many times that."}, "notes": ["The slopes leave out spin–orbit coupling, which can change them.", "The remaining notes are on the crystal's structure and ground state.", "The gap in r²SCAN is typically 20 to 30% too narrow, by our tests."], "values": {"gap_slope_with_pressure_meV_per_GPa": 18.1, "gap_slope_with_log_volume_eV": -4.59, "least_direct_gap_slope_with_log_volume_eV": -4.72, "hydrostatic_bulk_modulus_GPa": 253}, "structure": {"cell": {"a": 4.998}, "sites": [["Hf", "3c", 0, 0.5, 0.5], ["Si", "1a", 0, 0, 0], ["O", "4e", 0.193, 0.193, 0.193], ["O", "4e", 0.6957, 0.6957, 0.6957]], "relaxed_in": "r²SCAN", "starting_structure": "a calculated one from the Alexandria database"}, "ground_state": {"method": "r²SCAN", "program": "dft", "energy_above_hull_meV_per_atom": 69, "band_gap_eV": 4.81, "band_gap_with_spin_orbit_eV": 4.8, "magnetic_order": "none"}, "notes_on_the_results": {"notes": ["With 2% less and more volume (steps of 0.02 in ln V), and the shape and atoms relaxed, the pressure changes by +5.28 and −4.86 GPa, which is a bulk modulus of 253 GPa.", "The r²SCAN gap changes by +92 meV when squeezed and by −92 meV when stretched, so dE/d ln V is −4.59 eV and dE/dP is 18.1 meV per GPa.", "The least direct gap changes by +94 meV when squeezed and by −95 meV when stretched, so its dE/d ln V is −4.72 eV and its dE/dP is 18.6 meV per GPa."]}, "run_times": {"this_property": ["r²SCAN relaxation in a fixed cell, 2 runs (12 atoms, 500 k-points, 3 steps): 18 to 22 s each on 4 vCPUs (AMD EPYC).", "r²SCAN relaxation in a fixed cell (12 atoms, 500 k-points, 3 steps): 11 s on 16 vCPUs (AMD EPYC).", "r²SCAN single point with band energies, 3 runs (12 atoms, 5×5×5 k-mesh, bands at 15 k-points): 7 to 8 s each on 4 vCPUs (AMD EPYC), summing to 22 s.", "Together these used 7.1 vCPU-minutes."]}}